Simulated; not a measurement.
{"formula": "ZnSb", "space_group": "Pbca", "property": "surface energy and band edges", "of": {"face": "(0 1 0)", "termination": "Zn, with Sb at 0.16 Å beneath it as cut"}, "method": {"name": "r²SCAN on a slab, with HSE06 for the band edges that are marked so", "program": "dft", "known_error": "In our tests on ten faces, ionisation energies were on average 0.4 eV off in HSE06 and 0.8 in r²SCAN, and up to 1.1 and 1.7 too low (MgO), and seven faces' affinities 0.3 and 0.4 eV off on average, and up to 0.9 and 1.2; the surface energy is untested."}, "notes": ["The cut breaks 7.9 Zn–Sb (2.66 Å) bonds per nm², for the two new faces together.", "The slab is bare and stoichiometric. A learned potential (PET-OMat) chose its cut and starting positions, from which r²SCAN relaxed it, with its middle held. A reconstruction may have been missed.", "The values leave out spin–orbit coupling."], "caution": "The crystal's structure or ground state is in some doubt; see the notes after the results.", "values": {"surface_energy_J_per_m2": 0.42, "ionisation_energy_eV": 4.43, "electron_affinity_eV": 4.07, "ionisation_energy_hse06_eV": 4.55, "electron_affinity_hse06_eV": 3.93, "gap_at_face_eV": 0.36, "tensile_surface_stress_averaged_over_directions_N_per_m": 0.0, "outer_atoms_move_out_from_slab_middle_A": {"Zn": -0.79}}, "structure": {"cell": {"a": 6.218, "b": 7.732, "c": 8.136}, "sites": [["Zn", "8c", 0.0366, 0.1041, 0.1267], ["Sb", "8c", 0.1416, 0.5832, 0.8913]], "relaxed_in": "r²SCAN", "starting_structure": "a measured one from the Crystallography Open Database", "slab": {"atoms": 48, "thickness_A": 23.2, "surface_cell": {"a": 6.22, "b": 8.14, "gamma": 90.0}}}, "ground_state": {"method": "r²SCAN", "program": "dft", "energy_above_hull_meV_per_atom": 1, "magnetic_order": "none"}, "notes_on_the_results": {"notes": ["The remaining notes are on the crystal's structure and ground state.", "In r²SCAN, a gap as narrow as this crystal's is often half the real one, or less."]}, "run_times": {"this_property": ["The learned potential PET-OMat, first guess at the structure, which DFT may not use (16 atoms): 9 s on 4 vCPUs (AMD EPYC).", "The learned potential PET-OMat, screening and relaxations of candidate slabs, 4 runs: from 49 s (at most 128 atoms, 1 face) to 8.2 min (at most 128 atoms, 13 faces) on 16 vCPUs, summing to 13 min.", "r²SCAN relaxation in a fixed cell, 2 runs (32 atoms, 12 k-points, cell with vacuum): 3.0 min (5 steps) and 5.1 min (9 steps) on 4 vCPUs (Intel Xeon).", "r²SCAN single point, 5 runs: from 16 s (16 atoms, 100 k-points) to 65 s (32 atoms, 20 k-points, cell with vacuum) on 4 vCPUs, summing to 3.0 min.", "r²SCAN relaxation in a fixed cell, 4 runs (cell with vacuum): from 30 s (48 atoms, 12 k-points, 2 steps) to 71 s (48 atoms, 12 k-points, 7 steps) on 16 vCPUs (AMD EPYC), summing to 2.9 min.", "r²SCAN single point, 4 runs (cell with vacuum): from 23 s (32 atoms, 16 k-points) to 57 s (48 atoms, 20 k-points) on 16 vCPUs (AMD EPYC), summing to 2.6 min.", "r²SCAN single point, 3 runs (32 atoms, cell with vacuum): from 29 s to 38 s (both of those: 6 k-points) on 4 vCPUs (AMD EPYC), summing to 98 s.", "r²SCAN single point with band energies, 3 runs (48 atoms, bands at 16 k-points, cell with vacuum): from 59 s (16 k-points) to 78 s (20 k-points) on 16 vCPUs (AMD EPYC), summing to 3.6 min.", "r²SCAN single point with band energies (16 atoms, 54 k-points, bands at 1 k-point): 16 s on 4 vCPUs (AMD EPYC).", "HSE06 single point with band energies (16 atoms, 54 k-points, bands at 8 k-points): 79 s on 16 vCPUs (Intel Xeon).", "HSE06 single point, 3 runs (32 atoms, cell with vacuum): from 75 s (6 k-points) to 1.7 min (9 k-points) on 16 vCPUs (AMD EPYC), summing to 4.5 min.", "Together these used 8.4 vCPU-hours.", "These runs were for 3 cuts of its faces together."]}}